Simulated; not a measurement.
{"formula": "Hf2Nb3Ge4", "space_group": "P2_1/c", "property": "orbital make-up of the electronic states", "method": {"name": "r²SCAN, with Löwdin's projections of the states", "program": "our DFT code", "known_error": "In our tests on 61 crystals, our DFT code and VASP agreed within 0.05 eV on a centre and 1 point on a share nine times in ten, but another choice of orbitals often changes a share by 10 to 60% of itself, and typically moves a centre by 0.1 eV, or by 0.3 for an early metal's d and 0.7 for a metal's p."}, "notes": ["Our DFT code projects the states on free atoms' orbitals, made orthogonal by Löwdin's method, and our own script averages over energy, so counts and shares are approximate.", "A shell's centre is the mean energy of the middle 80% of its filled states, over all its element's atoms, and its marks are the means around their 10% and 90% points. Its count includes its share of the bonds, so a formally empty shell has one too.", "Energies are from the Fermi level, and states are counted down to −17 eV. A shell may have gaps between its marks, so its centre is a mean and needn't be a level. Weight in a distant band can pull a mark far out, and the centre too.", "Densities of states are of both spins, and are converged to about 5%, except beside narrow peaks and in dips. Those at the Fermi level are averaged over about 0.1 eV, so beside a steep edge they take in its tail.", "The rest of the states lies in shells that aren't named, such as most elements' outer s, or in no orbital, as between the atoms. Most metals' empty p shells aren't projected on, so their neighbours' counts and shares take in part of that weight.", "These states are calculated without spin–orbit coupling, which would split Hf 5d."], "structure": {"cell": {"a": 6.971, "b": 6.967, "c": 6.833, "beta": 110.06}, "sites": [["Hf", "4e", 0.314, 0.1703, 0.4462], ["Nb", "2a", 0, 0, 0], ["Nb", "4e", 0.2503, 0.675, 0.256], ["Ge", "4e", 0.013, 0.1318, 0.6347], ["Ge", "4e", 0.421, 0.5334, 0.6534]], "relaxed_in": "r²SCAN", "starting_structure": "a calculated one from the Alexandria database"}, "values": {"filled_shells": {"Hf 5d": {"electrons_per_atom": 3.1, "centre_eV": -2.86, "lower_mark_eV": -7.5, "upper_mark_eV": -0.9}, "Nb 4d": {"electrons_per_atom": 4.4, "centre_eV": -2.84, "lower_mark_eV": -6.7, "upper_mark_eV": -0.9}, "Ge 4s": {"electrons_per_atom": 1.2, "centre_eV": -9.93, "lower_mark_eV": -11.5, "upper_mark_eV": -6.8}, "Ge 4p": {"electrons_per_atom": 2.9, "centre_eV": -3.97, "lower_mark_eV": -6.7, "upper_mark_eV": -2.1}}, "states_at_the_fermi_level_per_eV_per_atom": 0.34, "mean_states_per_eV_per_atom_in_ranges_from_the_fermi_level": {"−1.5 to 0 eV": 0.36, "−0.3 to 0 eV": 0.31, "0 to 0.3 eV": 0.44, "0 to 1.5 eV": 0.65}, "shares_at_the_fermi_level_percent": {"Nb 4d": 57, "Hf 5d": 27, "Ge 4p": 11, "Ge 4s": 1, "the rest": 4}, "states_at_the_fermi_level_per_eV_per_atom_of_its_element": {"Hf 5d": 0.41, "Nb 4d": 0.58, "Ge 4s": 0.007, "Ge 4p": 0.085}}, "ground_state": {"method": "r²SCAN", "program": "our DFT code", "energy_above_hull_meV_per_atom": 0, "magnetic_order": "none"}, "notes_on_the_results": {"notes": ["Within 1.5 eV of the Fermi level the density of states, per eV and atom and averaged over about 0.1 eV, is highest (0.90) at the upper end of that range. Within 1.5 eV of the Fermi level it is lowest (0.12) at −0.45 eV."]}, "run_times": {"this_property": ["Our DFT code, r²SCAN single point with density of states (18 atoms, 180 k-points, 10×10×10 k-mesh for the density of states): 2.7 min on 16 vCPUs (Intel Xeon)."]}}